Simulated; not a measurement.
{"formula": "Hf3TiN2", "space_group": "Amm2", "property": "surface energy and work function", "of": {"face": "(0 0 1)", "terminations": ["Ti, with N at 1.37 Å beneath it as cut", "Hf, with Hf2N at 1.45 Å beneath it as cut"]}, "method": {"name": "r²SCAN on a slab", "program": "dft", "known_error": "In our r²SCAN tests, work functions were 0.2 eV too low on average and up to 0.7 (37 faces of 16 crystals), and five elements' mean surface energies within 21% of measurement; compounds' are untested."}, "notes": ["The surface stress is rough: in our test on one face of a metal, it went from 0.8 to 1.9 N/m with the mesh and the thickness.", "The cut breaks 24.9 Hf–Hf (3.11 to 3.69 Å), 16.6 Hf–Ti (3.12 Å), 4.1 Hf–N (2.22 Å) and 4.1 Ti–N (2.12 Å) bonds per nm², for the two new faces together.", "The slab's two sides differ, so its energy and stress are their means, and any pair of numbers is in the order of the terminations.", "The slab is bare and stoichiometric. A learned potential (PET-OMat) chose its cut and starting positions, from which r²SCAN relaxed it, with its middle held. A reconstruction may have been missed, and no other thickness was tried.", "The values leave out spin–orbit coupling."], "values": {"mean_surface_energy_J_per_m2": 2.27, "work_function_eV": [3.6, 3.55], "mean_tensile_surface_stress_averaged_over_directions_N_per_m": 1.4, "outer_atoms_move_out_from_slab_middle_A": [{"Ti": -0.17}, {"Hf": -0.12}]}, "structure": {"cell": {"a": 3.198, "b": 7.536, "c": 7.269}, "sites": [["Hf", "2a", 0, 0, 0], ["Hf", "4e", 0.5, 0.2068, 0.298], ["Ti", "2a", 0, 0, 0.5968], ["N", "2a", 0, 0, 0.3058], ["N", "2b", 0.5, 0, 0.7848]], "relaxed_in": "r²SCAN", "starting_structure": "a calculated one from the Open Quantum Materials Database", "slab": {"atoms": 24, "thickness_A": 14.5, "surface_cell": {"a": 3.2, "b": 7.54, "gamma": 90.0}}}, "ground_state": {"method": "r²SCAN", "program": "dft", "energy_above_hull_meV_per_atom": 35, "magnetic_order": "none"}, "run_times": {"this_property": ["The learned potential PET-OMat, first guess at the structure, which DFT may not use (6 atoms): 8 s on 4 vCPUs (AMD EPYC).", "The learned potential PET-OMat, screening and relaxations of candidate slabs, 3 runs (at most 112 atoms): from 33 s (1 face) to 3.2 min (13 faces) on 16 vCPUs, summing to 4.6 min.", "r²SCAN relaxation in a fixed cell (24 atoms, 60 k-points, cell with vacuum, 5 steps): 44 s on 16 vCPUs (AMD EPYC).", "r²SCAN single point, 3 runs: from 93 s to 2.0 min (both of those: 6 atoms, 2,448 k-points) on 4 vCPUs, summing to 5.5 min.", "r²SCAN relaxation in a fixed cell, 4 runs (cell with vacuum): from 38 s (24 atoms, 60 k-points, 6 steps) to 2.6 min (36 atoms, 48 k-points, 8 steps) on 16 vCPUs (AMD EPYC), summing to 5.5 min.", "r²SCAN single point, 7 runs: from 23 s (6 atoms, 2,431 k-points) to 1.8 min (36 atoms, 99 k-points, cell with vacuum) on 16 vCPUs (AMD EPYC), summing to 6.5 min.", "Together these used 5.0 vCPU-hours.", "These runs were for 5 cuts of its faces together."]}}